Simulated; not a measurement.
{"formula": "ZrTaB3", "space_group": "Cmcm", "property": "electric field gradients and quadrupole couplings", "method": {"name": "r²SCAN", "program": "dft", "known_error": "In our tests on 74 crystals, 83 quadrupole couplings of various elements lay typically 10% from the measured ones, and within 25% four times in five, though small ones can be far off."}, "notes": ["The gradients are for atoms at rest. Vzz is the tensor's principal value of largest size. A coupling is the size of eQVzz/h, for the isotope's tabulated quadrupole moment Q (Stone, IAEA, INDC(NDS)-0833, 2021). A site's number counts its element's sites in the structure's order.", "Spin–orbit coupling is left out, which can move the gradients at and beside Ta. In our tests it moved some heavy elements' by next to nothing, and Bi's in Bi₂Se₃ by over half."], "caution": "Some of these results are doubtful; see the notes after them.", "structure": {"cell": {"a": 3.42, "b": 19.655, "c": 3.165}, "sites": [["Zr", "4c", 0, 0.0704, 0.25], ["Ta", "4c", 0, 0.7955, 0.25], ["B", "4c", 0, 0.3826, 0.25], ["B", "4c", 0, 0.4765, 0.25], ["B", "4c", 0, 0.6675, 0.25]], "relaxed_in": "r²SCAN", "starting_structure": "a calculated one, made by putting other elements into a structure from the Materials Project or the Crystallography Open Database and relaxing it with the learned potential PET-OMat"}, "values": {"sites": {"Zr": {"Vzz_1e21_V_per_m2": 3.45, "asymmetry": 0.25, "isotope": "91Zr", "quadrupole_coupling_size_MHz": 14.7, "highest_NQR_line_MHz": 4.35}, "Ta": {"Vzz_1e21_V_per_m2": 13.2, "asymmetry": 0.42, "isotope": "181Ta", "quadrupole_coupling_size_MHz": 1015, "highest_NQR_line_MHz": 214}, "B1": {"Vzz_1e21_V_per_m2": -0.22, "asymmetry": 0.49, "Vzz_axis": "along a", "isotope": "11B", "quadrupole_coupling_size_MHz": 0.218, "highest_NQR_line_MHz": 0.113}, "B2": {"Vzz_1e21_V_per_m2": -0.14, "asymmetry": 0.32, "Vzz_axis": "along a", "isotope": "11B", "quadrupole_coupling_size_MHz": 0.134, "highest_NQR_line_MHz": 0.068}, "B3": {"Vzz_1e21_V_per_m2": 0.18, "asymmetry": 0.84, "Vzz_axis": "along c", "isotope": "11B", "quadrupole_coupling_size_MHz": 0.179, "highest_NQR_line_MHz": 0.099}}}, "ground_state": {"method": "r²SCAN", "program": "dft", "energy_above_hull_meV_per_atom": 29, "magnetic_order": "none"}, "notes_on_the_results": {"notes": ["By Löwdin's projections, B1's p orbital along the axis of Vzz holds 0.94 electrons, and the two across it 0.84 each on average; B2's p orbital along the axis of Vzz holds 0.93 electrons, and the two across it 0.84 each on average; B3's p orbital along the axis of Vzz holds 0.83 electrons, and the two across it 0.92 each on average. These counts move charge from anions to cations, so they compare only between sites with like neighbours, and to about 0.03 electron. In our tests an imbalance of under 0.2 electron followed the gradient poorly.", "At Zr and Ta, a coarser mesh of k-points may change the gradient by up to a quarter, or by 0.04 × 10²¹ V/m² where it is small.", "Where the asymmetry is near 1, Vzz's sign and axis say little."]}, "run_times": {"this_property": ["r²SCAN single point with electric field gradients, 2 runs (10 atoms): 10 s (1,760 k-points) and 15 s (3,750 k-points) on 16 vCPUs (AMD EPYC).", "r²SCAN single point (10 atoms, 810 k-points): 19 s on 4 vCPUs (AMD EPYC).", "Together these used 7.9 vCPU-minutes."]}}